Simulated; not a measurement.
{"formula": "C4H8Br2CdN8", "space_group": "P2_1/c", "property": "infrared spectrum", "method": {"name": "r²SCAN+rVV10, from the harmonic vibrations at Γ and the Born charges, with the response to a field in r²SCAN", "program": "dft", "known_error": "In our tests of r²SCAN on 200 measured infrared and Raman lines of 41 crystals, half of the frequencies were within 1.6% and nine in ten within 7%, soft ones worst, but no intensity was compared with a measurement."}, "notes": ["By symmetry, the optical modes are 33Ag + 33Bg, seen in Raman spectra alone; and 35Au + 34Bu, seen in infrared spectra alone.", "Only a few kinds of bond are examined in naming a mode's motion, so it may also stretch others.", "The lines are at their harmonic, transverse frequencies. Stability away from Γ wasn't calculated. Intensities are areas, averaged over directions and for a mole of the formula as it's written. A relative one has the largest as 100, and is null where symmetry forbids the line. Brackets give the direction of the field that is absorbed. Only the main shares of the kinetic energy are given.", "Harmonic stretches of bonds to H lie several per cent above the real ones.", "The remaining notes are on the crystal's structure and ground state.", "The gap in r²SCAN+rVV10 is typically 20 to 30% too narrow, by our tests."], "caution": "Some of these results are doubtful; see the notes after them.", "values": {"infrared_active_lines": 69, "strongest_line_cm-1": 2220, "its_intensity_km_per_mol": 2752, "total_intensity_km_per_mol": 17148, "highest_polar_longitudinal_frequency_cm-1": 3616, "lines": [{"frequency_cm-1": 24, "symmetry": "Au (∥ b)", "relative_intensity": 0, "raman_active": false, "kinetic_energy": "Br 50%, Cd 45%"}, {"frequency_cm-1": 37, "symmetry": "Bu (⊥ b)", "relative_intensity": 0, "raman_active": false, "kinetic_energy": "Br 50%, Cd 35%"}, {"frequency_cm-1": 38, "symmetry": "Bg", "relative_intensity": null, "raman_active": true, "kinetic_energy": "N 68%, C 27%", "motion": "shifts C₂H₄N₄ groups"}, {"frequency_cm-1": 43, "symmetry": "Bu (⊥ b)", "relative_intensity": 0, "raman_active": false, "kinetic_energy": "N 40%, Cd 23%, Br 21%"}, {"frequency_cm-1": 49, "symmetry": "Ag", "relative_intensity": null, "raman_active": true, "kinetic_energy": "N 61%, C 24%", "motion": "shifts C₂H₄N₄ groups"}, {"frequency_cm-1": 57, "symmetry": "Au (∥ b)", "relative_intensity": 0, "raman_active": false, "kinetic_energy": "N 70%, C 20%", "motion": "shifts C₂H₄N₄ groups"}, {"frequency_cm-1": 59, "symmetry": "Ag", "relative_intensity": null, "raman_active": true, "kinetic_energy": "N 63%, C 19%", "motion": "shifts C₂H₄N₄ groups"}, {"frequency_cm-1": 62, "symmetry": "Bg", "relative_intensity": null, "raman_active": true, "kinetic_energy": "Br 82%"}, {"frequency_cm-1": 70, "symmetry": "Au (∥ b)", "relative_intensity": 0, "raman_active": false, "kinetic_energy": "Br 45%, Cd 42%"}, {"frequency_cm-1": 74, "symmetry": "Ag", "relative_intensity": null, "raman_active": true, "kinetic_energy": "Br 72%, N 20%"}, {"frequency_cm-1": 76, "symmetry": "Au (∥ b)", "relative_intensity": 0, "raman_active": false, "kinetic_energy": "N 45%, Br 20%, C 17%", "motion": "shifts C₂H₄N₄ groups"}, {"frequency_cm-1": 82, "symmetry": "Bg", "relative_intensity": null, "raman_active": true, "kinetic_energy": "Br 92%"}, {"frequency_cm-1": 85, "symmetry": "Ag", "relative_intensity": null, "raman_active": true, "kinetic_energy": "Br 95%"}, {"frequency_cm-1": 86, "symmetry": "Au (∥ b)", "relative_intensity": 0, "raman_active": false, "kinetic_energy": "Cd 33%, Br 31%, N 26%"}, {"frequency_cm-1": 91, "symmetry": "Bg", "relative_intensity": null, "raman_active": true, "kinetic_energy": "N 69%"}, {"frequency_cm-1": 94, "symmetry": "Bu (⊥ b)", "relative_intensity": 0, "raman_active": false, "kinetic_energy": "N 54%, Cd 24%"}, {"frequency_cm-1": 100, "symmetry": "Bu (⊥ b)", "relative_intensity": 2, "raman_active": false, "kinetic_energy": "Cd 43%, Br 40%"}, {"frequency_cm-1": 107, "symmetry": "Au (∥ b)", "relative_intensity": 0, "raman_active": false, "kinetic_energy": "Cd 35%, Br 30%, N 28%"}, {"frequency_cm-1": 107, "symmetry": "Ag", "relative_intensity": null, "raman_active": true, "kinetic_energy": "Br 60%, N 32%"}, {"frequency_cm-1": 112, "symmetry": "Bu (⊥ b)", "relative_intensity": 4, "raman_active": false, "kinetic_energy": "N 40%, Cd 25%, Br 25%"}, {"frequency_cm-1": 115, "symmetry": "Bg", "relative_intensity": null, "raman_active": true, "kinetic_energy": "N 68%"}, {"frequency_cm-1": 118, "symmetry": "Ag", "relative_intensity": null, "raman_active": true, "kinetic_energy": "N 63%, C 16%, Br 16%"}, {"frequency_cm-1": 120, "symmetry": "Bg", "relative_intensity": null, "raman_active": true, "kinetic_energy": "Br 80%, N 15%"}, {"frequency_cm-1": 123, "symmetry": "Au (∥ b)", "relative_intensity": 0, "raman_active": false, "kinetic_energy": "N 50%, Br 25%"}, {"frequency_cm-1": 126, "symmetry": "Bu (⊥ b)", "relative_intensity": 0, "raman_active": false, "kinetic_energy": "N 56%, Br 16%, C 15%", "motion": "turns C₂H₄N₄ groups"}, {"frequency_cm-1": 132, "symmetry": "Bg", "relative_intensity": null, "raman_active": true, "kinetic_energy": "N 71%", "motion": "turns C₂H₄N₄ groups"}, {"frequency_cm-1": 134, "symmetry": "Ag", "relative_intensity": null, "raman_active": true, "kinetic_energy": "N 69%", "motion": "turns C₂H₄N₄ groups"}, {"frequency_cm-1": 135, "symmetry": "Bu (⊥ b)", "relative_intensity": 0, "raman_active": false, "kinetic_energy": "N 58%, Br 21%", "motion": "turns C₂H₄N₄ groups"}, {"frequency_cm-1": 138, "symmetry": "Au (∥ b)", "relative_intensity": 0, "raman_active": false, "kinetic_energy": "N 62%, Br 16%", "motion": "turns C₂H₄N₄ groups"}, {"frequency_cm-1": 147, "symmetry": "Au (∥ b)", "relative_intensity": 3, "raman_active": false, "kinetic_energy": "Cd 58%, Br 37%"}, {"frequency_cm-1": 148, "symmetry": "Bu (⊥ b)", "relative_intensity": 0, "raman_active": false, "kinetic_energy": "Cd 59%, Br 31%"}, {"frequency_cm-1": 148, "symmetry": "Bg", "relative_intensity": null, "raman_active": true, "kinetic_energy": "N 69%, C 17%"}, {"frequency_cm-1": 152, "symmetry": "Ag", "relative_intensity": null, "raman_active": true, "kinetic_energy": "N 70%, C 16%", "motion": "turns C₂H₄N₄ groups"}, {"frequency_cm-1": 156, "symmetry": "Au (∥ b)", "relative_intensity": 4, "raman_active": false, "kinetic_energy": "N 73%", "motion": "turns C₂H₄N₄ groups"}, {"frequency_cm-1": 159, "symmetry": "Bu (⊥ b)", "relative_intensity": 0, "raman_active": false, "kinetic_energy": "N 67%"}, {"frequency_cm-1": 170, "symmetry": "Ag", "relative_intensity": null, "raman_active": true, "kinetic_energy": "N 73%"}, {"frequency_cm-1": 172, "symmetry": "Bg", "relative_intensity": null, "raman_active": true, "kinetic_energy": "N 80%"}, {"frequency_cm-1": 173, "symmetry": "Bu (⊥ b)", "relative_intensity": 0, "raman_active": false, "kinetic_energy": "N 73%, C 17%", "motion": "shifts C₂H₄N₄ groups"}, {"frequency_cm-1": 174, "symmetry": "Au (∥ b)", "relative_intensity": 0, "raman_active": false, "kinetic_energy": "N 71%", "motion": "bends C₂H₄N₄ groups"}, {"frequency_cm-1": 186, "symmetry": "Bg", "relative_intensity": null, "raman_active": true, "kinetic_energy": "N 77%"}, {"frequency_cm-1": 193, "symmetry": "Bu (⊥ b)", "relative_intensity": 0, "raman_active": false, "kinetic_energy": "N 72%"}, {"frequency_cm-1": 208, "symmetry": "Ag", "relative_intensity": null, "raman_active": true, "kinetic_energy": "N 79%", "motion": "bends C₂H₄N₄ groups"}, {"frequency_cm-1": 211, "symmetry": "Au (∥ b)", "relative_intensity": 0, "raman_active": false, "kinetic_energy": "N 75%", "motion": "bends C₂H₄N₄ groups"}, {"frequency_cm-1": 253, "symmetry": "Ag", "relative_intensity": null, "raman_active": true, "kinetic_energy": "N 85%", "motion": "bends C₂H₄N₄ groups"}, {"frequency_cm-1": 262, "symmetry": "Bg", "relative_intensity": null, "raman_active": true, "kinetic_energy": "N 83%", "motion": "bends C₂H₄N₄ groups"}, {"frequency_cm-1": 265, "symmetry": "Bu (⊥ b)", "relative_intensity": 5, "raman_active": false, "kinetic_energy": "N 79%", "motion": "bends C₂H₄N₄ groups"}, {"frequency_cm-1": 272, "symmetry": "Au (∥ b)", "relative_intensity": 1, "raman_active": false, "kinetic_energy": "N 75%", "motion": "bends C₂H₄N₄ groups"}, {"frequency_cm-1": 446, "symmetry": "Bu (⊥ b)", "relative_intensity": 20, "raman_active": false, "kinetic_energy": "H 86%", "motion": "bends C₂H₄N₄ groups"}, {"frequency_cm-1": 456, "symmetry": "Au (∥ b)", "relative_intensity": 1, "raman_active": false, "kinetic_energy": "H 84%, N 15%", "motion": "bends C₂H₄N₄ groups"}, {"frequency_cm-1": 467, "symmetry": "Ag", "relative_intensity": null, "raman_active": true, "kinetic_energy": "H 83%, N 16%", "motion": "bends C₂H₄N₄ groups"}, {"frequency_cm-1": 472, "symmetry": "Bg", "relative_intensity": null, "raman_active": true, "kinetic_energy": "H 86%", "motion": "bends C₂H₄N₄ groups"}, {"frequency_cm-1": 486, "symmetry": "Ag", "relative_intensity": null, "raman_active": true, "kinetic_energy": "N 51%, H 35%", "motion": "bends C₂H₄N₄ groups"}, {"frequency_cm-1": 489, "symmetry": "Au (∥ b)", "relative_intensity": 0, "raman_active": false, "kinetic_energy": "N 50%, H 35%, C 16%", "motion": "bends C₂H₄N₄ groups"}, {"frequency_cm-1": 501, "symmetry": "Bg", "relative_intensity": null, "raman_active": true, "kinetic_energy": "N 55%, H 27%, C 19%", "motion": "bends C₂H₄N₄ groups"}, {"frequency_cm-1": 502, "symmetry": "Bu (⊥ b)", "relative_intensity": 4, "raman_active": false, "kinetic_energy": "N 55%, H 26%, C 18%", "motion": "bends C₂H₄N₄ groups"}, {"frequency_cm-1": 507, "symmetry": "Au (∥ b)", "relative_intensity": 0, "raman_active": false, "kinetic_energy": "H 52%, N 28%, C 20%", "motion": "bends C₂H₄N₄ groups"}, {"frequency_cm-1": 510, "symmetry": "Ag", "relative_intensity": null, "raman_active": true, "kinetic_energy": "H 52%, N 26%, C 21%", "motion": "bends C₂H₄N₄ groups"}, {"frequency_cm-1": 523, "symmetry": "Bu (⊥ b)", "relative_intensity": 1, "raman_active": false, "kinetic_energy": "N 42%, C 37%, H 20%", "motion": "bends C₂H₄N₄ groups"}, {"frequency_cm-1": 524, "symmetry": "Bg", "relative_intensity": null, "raman_active": true, "kinetic_energy": "N 43%, C 37%, H 20%", "motion": "bends C₂H₄N₄ groups"}, {"frequency_cm-1": 550, "symmetry": "Bu (⊥ b)", "relative_intensity": 24, "raman_active": false, "kinetic_energy": "H 61%, C 21%, N 18%", "motion": "bends C₂H₄N₄ groups"}, {"frequency_cm-1": 554, "symmetry": "Ag", "relative_intensity": null, "raman_active": true, "kinetic_energy": "H 41%, C 36%, N 23%", "motion": "bends C₂H₄N₄ groups"}, {"frequency_cm-1": 555, "symmetry": "Au (∥ b)", "relative_intensity": 0, "raman_active": false, "kinetic_energy": "H 42%, C 37%, N 21%", "motion": "bends C₂H₄N₄ groups"}, {"frequency_cm-1": 557, "symmetry": "Bg", "relative_intensity": null, "raman_active": true, "kinetic_energy": "H 55%, C 25%, N 20%", "motion": "bends C₂H₄N₄ groups"}, {"frequency_cm-1": 563, "symmetry": "Ag", "relative_intensity": null, "raman_active": true, "kinetic_energy": "H 49%, N 30%, C 21%", "motion": "bends C₂H₄N₄ groups"}, {"frequency_cm-1": 564, "symmetry": "Au (∥ b)", "relative_intensity": 0, "raman_active": false, "kinetic_energy": "H 46%, N 32%, C 22%", "motion": "bends C₂H₄N₄ groups"}, {"frequency_cm-1": 566, "symmetry": "Bu (⊥ b)", "relative_intensity": 2, "raman_active": false, "kinetic_energy": "H 58%, C 24%, N 18%", "motion": "bends C₂H₄N₄ groups"}, {"frequency_cm-1": 566, "symmetry": "Bg", "relative_intensity": null, "raman_active": true, "kinetic_energy": "H 64%, C 19%, N 16%", "motion": "bends C₂H₄N₄ groups"}, {"frequency_cm-1": 599, "symmetry": "Ag", "relative_intensity": null, "raman_active": true, "kinetic_energy": "H 50%, C 32%, N 19%", "motion": "bends C₂H₄N₄ groups"}, {"frequency_cm-1": 599, "symmetry": "Au (∥ b)", "relative_intensity": 0, "raman_active": false, "kinetic_energy": "H 50%, C 32%, N 19%", "motion": "bends C₂H₄N₄ groups"}, {"frequency_cm-1": 607, "symmetry": "Bg", "relative_intensity": null, "raman_active": true, "kinetic_energy": "H 60%, C 26%", "motion": "bends C₂H₄N₄ groups"}, {"frequency_cm-1": 608, "symmetry": "Bu (⊥ b)", "relative_intensity": 0, "raman_active": false, "kinetic_energy": "H 60%, C 26%", "motion": "bends C₂H₄N₄ groups"}, {"frequency_cm-1": 670, "symmetry": "Au (∥ b)", "relative_intensity": 3, "raman_active": false, "kinetic_energy": "C 48%, N 38%", "motion": "bends C₂H₄N₄ groups"}, {"frequency_cm-1": 670, "symmetry": "Ag", "relative_intensity": null, "raman_active": true, "kinetic_energy": "C 48%, N 38%", "motion": "bends C₂H₄N₄ groups"}, {"frequency_cm-1": 675, "symmetry": "Bu (⊥ b)", "relative_intensity": 2, "raman_active": false, "kinetic_energy": "C 49%, N 39%", "motion": "bends C₂H₄N₄ groups"}, {"frequency_cm-1": 676, "symmetry": "Bg", "relative_intensity": null, "raman_active": true, "kinetic_energy": "C 48%, N 40%", "motion": "bends C₂H₄N₄ groups"}, {"frequency_cm-1": 714, "symmetry": "Bg", "relative_intensity": null, "raman_active": true, "kinetic_energy": "H 73%, C 21%", "motion": "bends C₂H₄N₄ groups"}, {"frequency_cm-1": 715, "symmetry": "Bu (⊥ b)", "relative_intensity": 0, "raman_active": false, "kinetic_energy": "H 66%, C 28%", "motion": "bends C₂H₄N₄ groups"}, {"frequency_cm-1": 717, "symmetry": "Au (∥ b)", "relative_intensity": 0, "raman_active": false, "kinetic_energy": "C 77%, N 16%", "motion": "bends C₂H₄N₄ groups"}, {"frequency_cm-1": 718, "symmetry": "Ag", "relative_intensity": null, "raman_active": true, "kinetic_energy": "C 78%, N 16%", "motion": "bends C₂H₄N₄ groups"}, {"frequency_cm-1": 722, "symmetry": "Bg", "relative_intensity": null, "raman_active": true, "kinetic_energy": "C 58%, H 29%", "motion": "bends C₂H₄N₄ groups"}, {"frequency_cm-1": 722, "symmetry": "Bu (⊥ b)", "relative_intensity": 0, "raman_active": false, "kinetic_energy": "C 51%, H 35%", "motion": "bends C₂H₄N₄ groups"}, {"frequency_cm-1": 737, "symmetry": "Ag", "relative_intensity": null, "raman_active": true, "kinetic_energy": "H 95%", "motion": "bends C₂H₄N₄ groups"}, {"frequency_cm-1": 738, "symmetry": "Au (∥ b)", "relative_intensity": 0, "raman_active": false, "kinetic_energy": "H 95%", "motion": "bends C₂H₄N₄ groups"}, {"frequency_cm-1": 930, "symmetry": "Bg", "relative_intensity": null, "raman_active": true, "kinetic_energy": "N 79%", "motion": "stretches C–N symmetrically"}, {"frequency_cm-1": 931, "symmetry": "Bu (⊥ b)", "relative_intensity": 0, "raman_active": false, "kinetic_energy": "N 79%", "motion": "stretches C–N symmetrically"}, {"frequency_cm-1": 934, "symmetry": "Au (∥ b)", "relative_intensity": 2, "raman_active": false, "kinetic_energy": "N 77%", "motion": "stretches C–N symmetrically"}, {"frequency_cm-1": 934, "symmetry": "Ag", "relative_intensity": null, "raman_active": true, "kinetic_energy": "N 77%", "motion": "stretches C–N symmetrically"}, {"frequency_cm-1": 1075, "symmetry": "Bu (⊥ b)", "relative_intensity": 0, "raman_active": false, "kinetic_energy": "H 66%, N 32%", "motion": "bends C₂H₄N₄ groups"}, {"frequency_cm-1": 1075, "symmetry": "Bg", "relative_intensity": null, "raman_active": true, "kinetic_energy": "H 67%, N 32%", "motion": "bends C₂H₄N₄ groups"}, {"frequency_cm-1": 1076, "symmetry": "Ag", "relative_intensity": null, "raman_active": true, "kinetic_energy": "H 66%, N 33%", "motion": "bends C₂H₄N₄ groups"}, {"frequency_cm-1": 1077, "symmetry": "Au (∥ b)", "relative_intensity": 0, "raman_active": false, "kinetic_energy": "H 66%, N 33%", "motion": "bends C₂H₄N₄ groups"}, {"frequency_cm-1": 1139, "symmetry": "Au (∥ b)", "relative_intensity": 0, "raman_active": false, "kinetic_energy": "H 60%, N 36%", "motion": "bends C₂H₄N₄ groups"}, {"frequency_cm-1": 1139, "symmetry": "Ag", "relative_intensity": null, "raman_active": true, "kinetic_energy": "H 59%, N 36%", "motion": "bends C₂H₄N₄ groups"}, {"frequency_cm-1": 1141, "symmetry": "Bu (⊥ b)", "relative_intensity": 1, "raman_active": false, "kinetic_energy": "H 60%, N 36%", "motion": "bends C₂H₄N₄ groups"}, {"frequency_cm-1": 1141, "symmetry": "Bg", "relative_intensity": null, "raman_active": true, "kinetic_energy": "H 60%, N 36%", "motion": "bends C₂H₄N₄ groups"}, {"frequency_cm-1": 1320, "symmetry": "Ag", "relative_intensity": null, "raman_active": true, "kinetic_energy": "N 74%, H 18%", "motion": "stretches C–N"}, {"frequency_cm-1": 1320, "symmetry": "Au (∥ b)", "relative_intensity": 3, "raman_active": false, "kinetic_energy": "N 75%, H 17%", "motion": "stretches C–N"}, {"frequency_cm-1": 1320, "symmetry": "Bu (⊥ b)", "relative_intensity": 0, "raman_active": false, "kinetic_energy": "N 76%, H 16%", "motion": "stretches C–N"}, {"frequency_cm-1": 1320, "symmetry": "Bg", "relative_intensity": null, "raman_active": true, "kinetic_energy": "N 75%, H 17%", "motion": "stretches C–N"}, {"frequency_cm-1": 1545, "symmetry": "Ag", "relative_intensity": null, "raman_active": true, "kinetic_energy": "C 48%, N 30%, H 22%", "motion": "stretches C–N antisymmetrically"}, {"frequency_cm-1": 1547, "symmetry": "Au (∥ b)", "relative_intensity": 10, "raman_active": false, "kinetic_energy": "C 50%, N 30%, H 20%", "motion": "stretches C–N antisymmetrically"}, {"frequency_cm-1": 1560, "symmetry": "Au (∥ b)", "relative_intensity": 5, "raman_active": false, "kinetic_energy": "H 51%, C 42%", "motion": "bends C₂H₄N₄ groups"}, {"frequency_cm-1": 1560, "symmetry": "Ag", "relative_intensity": null, "raman_active": true, "kinetic_energy": "H 51%, C 42%", "motion": "bends C₂H₄N₄ groups"}, {"frequency_cm-1": 1570, "symmetry": "Bu (⊥ b)", "relative_intensity": 14, "raman_active": false, "kinetic_energy": "H 57%, C 37%", "motion": "bends C₂H₄N₄ groups"}, {"frequency_cm-1": 1571, "symmetry": "Bg", "relative_intensity": null, "raman_active": true, "kinetic_energy": "H 65%, C 31%", "motion": "bends C₂H₄N₄ groups"}, {"frequency_cm-1": 1578, "symmetry": "Bu (⊥ b)", "relative_intensity": 58, "raman_active": false, "kinetic_energy": "C 43%, H 31%, N 25%", "motion": "stretches C–N antisymmetrically"}, {"frequency_cm-1": 1592, "symmetry": "Bg", "relative_intensity": null, "raman_active": true, "kinetic_energy": "C 39%, H 36%, N 24%", "motion": "stretches C–N antisymmetrically"}, {"frequency_cm-1": 1653, "symmetry": "Ag", "relative_intensity": null, "raman_active": true, "kinetic_energy": "H 66%, N 19%", "motion": "bends C₂H₄N₄ groups"}, {"frequency_cm-1": 1661, "symmetry": "Au (∥ b)", "relative_intensity": 2, "raman_active": false, "kinetic_energy": "H 77%, N 16%", "motion": "bends C₂H₄N₄ groups"}, {"frequency_cm-1": 1663, "symmetry": "Bu (⊥ b)", "relative_intensity": 45, "raman_active": false, "kinetic_energy": "H 38%, C 34%, N 28%", "motion": "stretches C–N antisymmetrically"}, {"frequency_cm-1": 1674, "symmetry": "Bg", "relative_intensity": null, "raman_active": true, "kinetic_energy": "C 40%, N 30%, H 29%", "motion": "stretches C–N antisymmetrically"}, {"frequency_cm-1": 1678, "symmetry": "Ag", "relative_intensity": null, "raman_active": true, "kinetic_energy": "H 54%, N 24%, C 22%", "motion": "bends C₂H₄N₄ groups"}, {"frequency_cm-1": 1680, "symmetry": "Au (∥ b)", "relative_intensity": 45, "raman_active": false, "kinetic_energy": "H 46%, C 27%, N 26%"}, {"frequency_cm-1": 1684, "symmetry": "Bu (⊥ b)", "relative_intensity": 4, "raman_active": false, "kinetic_energy": "H 67%, N 20%", "motion": "bends C₂H₄N₄ groups"}, {"frequency_cm-1": 1687, "symmetry": "Bg", "relative_intensity": null, "raman_active": true, "kinetic_energy": "H 62%, N 21%, C 17%", "motion": "bends C₂H₄N₄ groups"}, {"frequency_cm-1": 2214, "symmetry": "Ag", "relative_intensity": null, "raman_active": true, "kinetic_energy": "C 67%, N 33%", "motion": "stretches C–N"}, {"frequency_cm-1": 2216, "symmetry": "Au (∥ b)", "relative_intensity": 9, "raman_active": false, "kinetic_energy": "C 67%, N 33%", "motion": "stretches C–N"}, {"frequency_cm-1": 2220, "symmetry": "Bu (⊥ b)", "relative_intensity": 100, "raman_active": false, "kinetic_energy": "C 67%, N 33%", "motion": "stretches C–N"}, {"frequency_cm-1": 2249, "symmetry": "Bg", "relative_intensity": null, "raman_active": true, "kinetic_energy": "C 66%, N 33%", "motion": "stretches C–N"}, {"frequency_cm-1": 3375, "symmetry": "Ag", "relative_intensity": null, "raman_active": true, "kinetic_energy": "H 96%", "motion": "stretches N–H symmetrically"}, {"frequency_cm-1": 3377, "symmetry": "Au (∥ b)", "relative_intensity": 83, "raman_active": false, "kinetic_energy": "H 96%", "motion": "stretches N–H symmetrically"}, {"frequency_cm-1": 3382, "symmetry": "Bg", "relative_intensity": null, "raman_active": true, "kinetic_energy": "H 96%", "motion": "stretches N–H symmetrically"}, {"frequency_cm-1": 3382, "symmetry": "Bu (⊥ b)", "relative_intensity": 10, "raman_active": false, "kinetic_energy": "H 96%", "motion": "stretches N–H symmetrically"}, {"frequency_cm-1": 3424, "symmetry": "Ag", "relative_intensity": null, "raman_active": true, "kinetic_energy": "H 95%", "motion": "stretches N–H"}, {"frequency_cm-1": 3424, "symmetry": "Au (∥ b)", "relative_intensity": 33, "raman_active": false, "kinetic_energy": "H 95%", "motion": "stretches N–H"}, {"frequency_cm-1": 3439, "symmetry": "Bu (⊥ b)", "relative_intensity": 25, "raman_active": false, "kinetic_energy": "H 95%", "motion": "stretches N–H"}, {"frequency_cm-1": 3443, "symmetry": "Bg", "relative_intensity": null, "raman_active": true, "kinetic_energy": "H 95%", "motion": "stretches N–H"}, {"frequency_cm-1": 3491, "symmetry": "Ag", "relative_intensity": null, "raman_active": true, "kinetic_energy": "H 90%", "motion": "stretches N–H antisymmetrically"}, {"frequency_cm-1": 3493, "symmetry": "Bu (⊥ b)", "relative_intensity": 41, "raman_active": false, "kinetic_energy": "H 90%", "motion": "stretches N–H antisymmetrically"}, {"frequency_cm-1": 3494, "symmetry": "Au (∥ b)", "relative_intensity": 5, "raman_active": false, "kinetic_energy": "H 90%", "motion": "stretches N–H antisymmetrically"}, {"frequency_cm-1": 3496, "symmetry": "Bg", "relative_intensity": null, "raman_active": true, "kinetic_energy": "H 90%", "motion": "stretches N–H antisymmetrically"}, {"frequency_cm-1": 3608, "symmetry": "Bu (⊥ b)", "relative_intensity": 26, "raman_active": false, "kinetic_energy": "H 91%", "motion": "stretches N–H antisymmetrically"}, {"frequency_cm-1": 3611, "symmetry": "Au (∥ b)", "relative_intensity": 16, "raman_active": false, "kinetic_energy": "H 91%", "motion": "stretches N–H antisymmetrically"}, {"frequency_cm-1": 3612, "symmetry": "Ag", "relative_intensity": null, "raman_active": true, "kinetic_energy": "H 91%", "motion": "stretches N–H antisymmetrically"}, {"frequency_cm-1": 3612, "symmetry": "Bg", "relative_intensity": null, "raman_active": true, "kinetic_energy": "H 91%", "motion": "stretches N–H antisymmetrically"}]}, "structure": {"cell": {"a": 3.895, "b": 8.33, "c": 17.27, "beta": 101.29}, "sites": [["Cd", "2a", 0, 0, 0], ["C", "4e", -0.0059, 0.0131, 0.8103], ["C", "4e", 0.2049, 0.011, 0.6943], ["N", "4e", 0.0525, 0.5602, 0.2489], ["N", "4e", 0.0866, 0.5646, 0.6324], ["N", "4e", 0.2523, 0.5784, 0.1337], ["N", "4e", 0.3114, 0.1631, 0.7001], ["H", "4e", 0.1905, 0.697, 0.1318], ["H", "4e", 0.2178, 0.2379, 0.7376], ["H", "4e", 0.3591, 0.5318, 0.0899], ["H", "4e", 0.3971, 0.2142, 0.6539], ["Br", "4e", 0.4768, 0.7339, 0.4746]], "relaxed_in": "r²SCAN+rVV10", "starting_structure": "a calculated one from the Materials Project"}, "ground_state": {"method": "r²SCAN+rVV10", "program": "dft", "energy_above_hull_meV_per_atom": 95, "magnetic_order": "none"}, "notes_on_the_results": {"notes": ["The second strongest line, at 3377 cm⁻¹, is 83% as strong as the strongest, so a small error could make them change places.", "The Born charges, as means over directions and each element's atoms, are 2.57 for Cd, 1.63 for C, −1.34 for N, 0.50 for H and −1.17 for Br. A line's dipole needn't follow from the mean Born charges, since their principal values run from 0.00 to 3.29 for C, from −3.34 to −0.40 for N, from 0.09 to 1.02 for H and from −1.46 to −0.82 for Br."]}, "run_times": {"this_property": ["r²SCAN+rVV10 finite-difference Γ-point phonons with their ground state (46 atoms, 16 k-points): 12 min on 16 vCPUs (Intel Xeon).", "r²SCAN DFPT permittivity and Born charges with their ground state (46 atoms, 16 k-points, further k-points of its own for the field's response): 58 s on 16 vCPUs (Intel Xeon).", "Together these used 3.5 vCPU-hours."]}}